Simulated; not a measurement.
{"formula": "CrSnTe3", "space_group": "R-3", "property": "band gap", "method": {"name": "HSE06, without phonons or spin–orbit coupling", "program": "dft", "known_error": "In our tests HSE06 left no gap in two magnets that are measured to have one of about 1 eV or more."}, "notes": ["The calculation keeps the crystal's symmetry, so it could miss a gap that needs orbitals or charges to order, or atoms to pair.", "The remaining notes are on the crystal's structure and ground state.", "r²SCAN+rVV10 can give a metal moments that are too large, or that the real one lacks, and can choose the wrong order."], "caution": "The crystal's structure or ground state is in some doubt; see the notes after the results.", "structure": {"cell": {"a": 7.171, "c": 19.83}, "sites": [["Cr", "6c", 0, 0, 0.1594], ["Sn", "6c", 0, 0, 0.3614], ["Te", "18f", 0.0164, 0.383, 0.423]], "relaxed_in": "r²SCAN+rVV10", "starting_structure": "a calculated one from the Alexandria database"}, "values": {"band_gap_eV": 0.0}, "ground_state": {"method": "r²SCAN+rVV10", "program": "dft", "energy_above_hull_meV_per_atom": 83, "band_gap_eV": 0.0, "band_gap_with_spin_orbit_eV": 0.0, "magnetic_order": "ferromagnetic"}, "notes_on_the_results": {"notes": ["Neither spin has a gap at the Fermi level in HSE06.", "The remaining notes are on the crystal's structure and ground state.", "Another structure of this formula, one built by analogy with a form of CrGeTe₃, in space group R-3 too but with its atoms arranged differently, lies 26 meV per atom below the crystal."]}, "run_times": {"this_property": ["HSE06 single point with band energies (10 atoms, 4×4×4 k-mesh, bands at 7 k-points, spin-polarised): 3.3 min on 16 vCPUs (Intel Xeon).", "HSE06 single point with band energies (10 atoms, 4×4×4 k-mesh, bands at 7 k-points, spin-polarised): 92 s on 32 vCPUs (Intel Xeon).", "PBEsol+U single point, 6 runs (10 atoms, 2×2×2 k-mesh, spin-polarised): 7 to 14 s each on 4 vCPUs (Intel Xeon), summing to 68 s.", "PBEsol+U search for the lowest filling of the orbitals (10 atoms, 2×2×2 k-mesh, spin-polarised, light settings): 8 s on 4 vCPUs (Intel Xeon).", "Together these used 1.8 vCPU-hours."]}}